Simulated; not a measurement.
{"formula": "GaAl3O6", "space_group": "R-3", "property": "point defect", "of": {"defect": "Ga on Al's site", "site": ["Al", "6c", 0, 0, 0.4272]}, "method": {"name": "HSE06 supercell at one k-point, with the atoms held where r²SCAN left them after a search in PBEsol, and corrected for its size", "program": "VASP 6.6.1, with our DFT code for the band gap and the permittivities, and pydefect 0.10.1 for the correction", "known_error": "This sort of defect wasn't checked systematically, but donors' levels deeper than 0.1 eV were 0.3 eV from measured ones on average, and anion vacancies' 0.5 eV."}, "notes": ["An electron that might trap itself beside it wasn't sought.", "The remaining notes are on the crystal's structure and ground state.", "The gap in r²SCAN is typically 20 to 30% too narrow, by our tests."], "caution": "Some of these results are doubtful; see the notes after them.", "structure": {"cell": {"a": 4.816, "c": 26.233}, "sites": [["Ga", "6c", 0, 0, 0.0722], ["Al", "6c", 0, 0, 0.1751], ["Al", "6c", 0, 0, 0.3246], ["Al", "6c", 0, 0, 0.4272], ["O", "18f", 0.0011, 0.3114, 0.1259], ["O", "18f", 0.0115, 0.7051, 0.3746]], "relaxed_in": "r²SCAN", "starting_structure": "an ordered model of a disordered alloy, made by putting other elements into a structure from the Materials Project or the Crystallography Open Database and relaxing it with the learned potential PET-OMat"}, "values": {"stable_charges": null, "transition_levels": null}, "ground_state": {"method": "r²SCAN", "program": "our DFT code", "energy_above_hull_meV_per_atom": 13, "magnetic_order": "none"}, "notes_on_the_results": {"notes": ["Charges from +2 to −2 were calculated, in a supercell of 80 atoms whose images lie 9.6 Å apart. There, at one mean-value k-point, away from Γ, VASP relaxed 17 defect structures with PBEsol, and then, with r²SCAN, the best at each charge that the defect held. A relaxation stops, often at its first step in the second functional, once it is predicted to gain under 4 meV more in the first or 8 meV in the second, and that gain is counted. One that runs out of steps may have up to 50 meV left. The size correction (after Kumagai and Oba) uses a static permittivity of 10.0 to 12.8 by axis. Of three sites it is on the one that is lowest at a charge of 0, by 0.05 and 0.19 eV in PBEsol. Its other charges were started only there, and on another site its levels may differ.", "VASP then ran HSE06 on two of the defect's structures and on the perfect cell, with the atoms held. Those are the states that were stable in r²SCAN or might become so, and the hybrid hasn't tested any other charge. The valence-band top is the perfect cell's highest level, moved by r²SCAN's step from its k-point to the true top, and the gap of 6.9 eV is HSE06's by our DFT code.", "Its levels in HSE06 aren't settled, since the study in r²SCAN, with self-interaction taken out, traps a hole on it, and the hybrid binds it less than that study does, and by under 0.6 eV if at all, on a structure from that study.", "Counting from the valence-band top, the study from r²SCAN's energies, in the same gap, has (+1/0) at 0.83 eV. That study's energy at a charge of +1 isn't plain r²SCAN's, whose self-interaction tends to spread a carrier. The trapped hole's energy is taken from its orbital, as calculated in the same structure without that carrier. Not all of that study's levels are settled.", "These further numbers aren't settled. By HSE06's own states, at +1 and 0, (+1/0) lies 0.23 eV above the valence-band top."]}, "run_times": {"this_property": ["Our DFT code, r²SCAN single point (20 atoms, 50 k-points): 4 s on 4 vCPUs (AMD EPYC 9R45).", "Our DFT code, HSE06 single point with band energies (20 atoms, 32 k-points, bands at 1 k-point): 32 s on 16 vCPUs (AMD EPYC).", "Our DFT code, r²SCAN single point with band energies (20 atoms, 108 k-points, bands at 4 k-points): 10 s on 4 vCPUs (AMD EPYC).", "Our DFT code, r²SCAN DFPT Γ-point phonons, permittivity and Born charges with their ground state (20 atoms, 50 k-points, 50-point k-mesh for the density and further k-points of its own for the field's response): 23 s on 16 vCPUs (AMD EPYC).", "pydefect, finite-size charge corrections, 22 runs: 2 to 3 s each on 4 vCPUs, summing to 46 s.", "Its runs, timed or not, include those on the perfect crystal, and the semilocal search for the defect's structures."]}}